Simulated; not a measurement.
{"formula": "Ca6As2ON", "space_group": "P4/mmm", "property": "Bader charges", "method": {"name": "r²SCAN, with Bader's analysis of the density", "program": "our DFT code", "known_error": "In our tests on over 100 crystals, our DFT code's and VASP's mean charges of an element differed by 0.01 e in the median, and by about 0.3 e at most, in perchlorates, where our DFT code's match a calculation with all the electrons."}, "notes": ["A Bader charge is not an oxidation state: in a salt it's usually smaller, and in an alloy it also counts how the atoms share the space.", "Our own script averages the atoms' charges, and gives any maximum of the density on a bond between two like atoms of a non-metal or metalloid to those atoms.", "Electrons between the atoms, as in an electride, count as an atom's unless the density has a maximum there."], "values": {"mean_charges_e": {"Ca": 1.35, "As": -2.26, "O": -1.55, "N": -2.04}, "mean_basin_volumes_Å3": {"Ca": 14.2, "As": 44.7, "O": 15.3, "N": 18.2}}, "structure": {"cell": {"a": 4.703, "c": 9.415}, "sites": [["Ca", "2e", 0, 0.5, 0.5], ["Ca", "2f", 0, 0.5, 0], ["Ca", "2g", 0, 0, 0.2533], ["As", "2h", 0.5, 0.5, 0.2395], ["O", "1a", 0, 0, 0], ["N", "1b", 0, 0, 0.5]], "relaxed_in": "r²SCAN", "starting_structure": "a calculated one from the Alexandria database"}, "ground_state": {"method": "r²SCAN", "program": "our DFT code", "energy_above_hull_meV_per_atom": 102, "magnetic_order": "none"}, "run_times": {"this_property": ["Our DFT code, r²SCAN single point with Bader charges (10 atoms, 432 k-points): 15 s on 4 vCPUs (AMD EPYC)."]}}